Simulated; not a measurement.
{"reaction": "HfCl3(SMe) → HfCl3 + SMe", "what": "Loss of SMe from trichloro(methanethiolato)hafnium as a radical, in the gas", "ligands": {"SMe": "methanethiolato"}, "about": "Each species is calculated as one uncharged molecule in vacuum, in its lowest form found, whatever its form in a real solid, liquid or vapour. Molecules are chosen to fill series, and some have never been made.", "series": ["Loss of SMe from MCl3(SMe) as a radical, in the gas", "Loss of X from HfCl3X as a radical, in the gas", "Loss of SMe from Hf(SMe)Z3 as a radical, in the gas"], "method": {"program": "The DFT code, in Gaussian basis sets, with all electrons and scalar relativity (X2C).", "structures": "Shapes, conformers and spins were searched with the learned potential OrbMol-v2. The lowest few of each spin were then relaxed in PBE0-D3(BJ), which also gave the harmonic vibrations. That used x2c-TZVPPall on C and H, and the energies' basis on other atoms.", "energies": "Single points on those structures, each with a search for lower electronic states, in x2c-TZVPPall (quadruple zeta from K on) with added diffuse functions, and with no counterpoise correction. Open shells are unrestricted, and so is a singlet where that lowers it. Each species has the spin that is lowest in ωB97M-V, which is the main method. ωB97M(2) is a double hybrid. Its second-order term can fail badly for a partly filled d shell, above all in the first row.", "CCSD(T)": "On restricted Hartree–Fock orbitals, in x2c-TZVPPall, plus MP2's change on going to x2c-QZVPPall with added diffuse functions. Hf to Hg instead have cc-pwCVTZ-PP and cc-pwCVQZ-PP, with core potentials. The valence is correlated, with any shells just under it, and the rest is frozen. It isn't extrapolated to a complete basis.", "thermal_terms": "An ideal gas at 1 bar, of rigid rotors with PBE0-D3(BJ)'s unscaled harmonic vibrations. The entropy of modes under about 100 cm⁻¹ is damped by Grimme's formula. Only one conformer counts, so entropies and free energies of floppy molecules are rough. All the methods share these terms, and the spin–orbit shift.", "charges_and_bond_orders": "Intrinsic charges and spin populations come from the DFT code's own form of intrinsic atomic orbitals, and bond orders are Wiberg–Mayer indices in similar orbitals.", "spin_orbit_coupling": "Its shift is that of self-consistent two-component PBE0, in a triple-zeta basis with spin–orbit core potentials on heavy atoms. A light degenerate radical has its first-order lowering instead, and a free F, Cl or Br atom has its hydride's shift plus that lowering (an atom's from the DFT code's built-in PBE atom)."}, "check_against_measurements": "This reaction counts as unchecked, as the check had too few cases like it. On 30 measured transition metals' bond enthalpies (nearly all to F, Cl or methyl, and none of them to Zr or Hf), ωB97M-V is off by a mean of 18 kJ/mol (4.8%), and passes the marks that were set beforehand.", "check_of_the_search": "Of 139 random reactions that were searched again, with 2.5 times the effort and other random starts, 0 of 263 species and 2 of 32 saddles came out over 4 kJ/mol lower. The largest fall in a barrier was 41 kJ/mol (13%). The reaction enthalpies moved by a mean of 0.1 kJ/mol (0.04%). That leaves out 1 whose repeat hadn't ended.", "products_less_reactants": {"enthalpy_at_298_K_kJ_per_mol": {"ωB97M-V": 367.6, "PBE0-D3(BJ)": 364.6, "r²SCAN-D4": 363.9, "ωB97M(2)": 373.6, "CCSD(T)": 371.2}, "agreement": "The 5 values agree on its sign. They span 10 kJ/mol, or 3% of ωB97M-V's.", "its_parts_kJ_per_mol": {"ωB97M-V electronic energy": 378.9, "spin–orbit shift": -2.6, "PBE0-D3(BJ) zero-point energy": -9.5, "heating to 298 K": 0.8}, "PBE0-D3(BJ)_entropy_at_298_K_J_per_mol_K": 158, "ωB97M-V_Gibbs_energy_at_1_bar_kJ_per_mol": {"298 K": 321, "500 K": 287, "700 K": 254}, "D3(BJ)_dispersion's_part_of_PBE0's_value_kJ_per_mol": 14.5}, "the_broken_bond_in_PBE0-D3(BJ)": {"ligand": "SMe", "distances_Å": {"Hf–S": 2.37}, "bond_order": 1.12, "relaxed_force_constant_N_per_m": 237, "ligand's_intrinsic_charge_e": -0.19, "ligand's_Bader_charge_e": -0.48, "electronic_energy_to_part_the_unrelaxed_fragments_kJ_per_mol": 402, "their_relaxation_afterwards_kJ_per_mol": {"the rest": -23, "the ligand": -4}}, "ceilings_on_the_rate": {"method": "A rough ceiling, as no path was searched: the equilibrium constant, times the rate at which the two products would rejoin if every collision of hard spheres 5 Å across did so, and at most kT/h. A barrier to rejoining, a change of spin or the need to line up makes the real rate lower, perhaps by powers of ten. It's the forward rate alone, in the high-pressure limit, so a small molecule at a reactor's pressure can be far slower, and a surface far faster. The rates aren't checked against measurements, and an error of 10 kJ/mol changes one 8-fold at 300 °C. The methods share their entropies, whose error can be tenfold too, and isn't in the spread.", "200 °C": {"log10_of_the_rate_per_s": {"ωB97M-V": -22.4, "PBE0-D3(BJ)": -22.1, "r²SCAN-D4": -22.0, "ωB97M(2)": -23.1, "CCSD(T)": -22.8}, "spread_across_methods_in_powers_of_ten": 1.1, "in_ωB97M-V": {"set_by": "the products' parting", "ΔH_kJ_per_mol": 366, "log10_of_the_prefactor_of_exp(−ΔH/RT)_per_s": 18.0}}, "300 °C": {"log10_of_the_rate_per_s": {"ωB97M-V": -15.3, "PBE0-D3(BJ)": -15.1, "r²SCAN-D4": -15.0, "ωB97M(2)": -15.9, "CCSD(T)": -15.7}, "spread_across_methods_in_powers_of_ten": 0.9, "in_ωB97M-V": {"set_by": "the products' parting", "ΔH_kJ_per_mol": 365, "log10_of_the_prefactor_of_exp(−ΔH/RT)_per_s": 17.9}}, "400 °C": {"log10_of_the_rate_per_s": {"ωB97M-V": -10.4, "PBE0-D3(BJ)": -10.1, "r²SCAN-D4": -10.1, "ωB97M(2)": -10.8, "CCSD(T)": -10.6}, "spread_across_methods_in_powers_of_ten": 0.8, "in_ωB97M-V": {"set_by": "the products' parting", "ΔH_kJ_per_mol": 364, "log10_of_the_prefactor_of_exp(−ΔH/RT)_per_s": 17.9}}}, "species": [{"species": "HfCl3(SMe)", "name": "trichloro(methanethiolato)hafnium", "formula": "CH3Cl3HfS", "spin": "singlet", "starts_relaxed": {"by the learned potential": 16, "by DFT, until clearly higher": 1}, "in_PBE0-D3(BJ)": {"bonds_to_the_centre": [{"ligand": "Cl", "count": 1, "distances_Å": {"Hf–Cl": 2.303}, "bond_order": 1.11, "relaxed_force_constant_N_per_m": 260, "ligand's_intrinsic_charge_e": -0.29}, {"ligand": "Cl", "count": 2, "distances_Å": {"Hf–Cl": 2.32}, "bond_order": 1.02, "relaxed_force_constant_N_per_m": 243, "ligand's_intrinsic_charge_e": -0.34}, {"ligand": "SMe", "count": 1, "distances_Å": {"Hf–S": 2.37}, "bond_order": 1.12, "relaxed_force_constant_N_per_m": 237, "ligand's_intrinsic_charge_e": -0.19}], "angles_degrees": {"Cl–Hf–Cl": [110, 111], "Cl–Hf–S": [107, 109]}, "centre's_charge_e": {"intrinsic": 1.15, "Bader": 2.35}, "dipole_moment_D": 1.95, "highest_filled_level_eV": -7.76, "orbital_gap_eV": 5.7, "zero_point_energy_kJ_per_mol": 111.1, "entropy_at_298_K_J_per_mol_K": 434, "strongest_harmonic_infrared_bands_[cm⁻¹,km/mol]": [[374, 14], [384, 78], [393, 144], [3014, 10], [3122, 11]], "atoms_Å": "Hf 0.000 0.000 0.000; Cl 2.297 -0.126 0.115; Cl -0.765 2.062 0.737; Cl -0.995 -1.690 1.239; C -2.352 -0.100 -1.833; S -0.586 -0.269 -2.281; H -2.761 0.761 -2.357; H -2.871 -1.011 -2.123; H -2.528 0.053 -0.761"}}, {"species": "HfCl3", "name": "hafnium trichloride", "formula": "Cl3Hf", "spin": "doublet", "⟨S²⟩_in_ωB97M-V": 0.751, "starts_relaxed": {"by the learned potential": 16, "by DFT, until clearly higher": 5}, "in_PBE0-D3(BJ)": {"bonds_to_the_centre": [{"ligand": "Cl", "count": 3, "distances_Å": {"Hf–Cl": 2.307}, "bond_order": 1.06, "relaxed_force_constant_N_per_m": 251, "ligand's_intrinsic_charge_e": -0.33}], "angles_degrees": {"Cl–Hf–Cl": [120]}, "centre's_charge_e": {"intrinsic": 1.0, "Bader": 1.93}, "centre's_intrinsic_spin_population": 1.05, "dipole_moment_D": 0.0, "highest_filled_level_eV": -6.13, "orbital_gap_eV": 3.63, "zero_point_energy_kJ_per_mol": 8.3, "entropy_at_298_K_J_per_mol_K": 347, "strongest_harmonic_infrared_bands_[cm⁻¹,km/mol]": [[393, 173]], "atoms_Å": "Hf 0.000 0.000 0.000; Cl 0.525 -2.243 0.124; Cl -2.089 0.659 -0.722; Cl 1.567 1.585 0.594"}}, {"species": "SMe", "name": "methanethiyl radical", "formula": "CH3S", "smiles": "C[S]", "spin": "doublet", "⟨S²⟩_in_ωB97M-V": 0.753}], "run_times": ["search over shapes, conformers and spins, with the learned potential OrbMol-v2, 3 runs (4 to 9 atoms): 11 to 32 s each on 4 vCPUs (AMD EPYC, Intel Xeon).", "PBE0-D3(BJ) relaxations and vibrations, in the DFT code (9 atoms): 288 s on 8 vCPUs (AMD EPYC).", "single points in four functionals, with PBE0's charges and bond orders, in the DFT code (9 atoms): 115 s on 8 vCPUs (AMD EPYC).", "PBE0-D3(BJ) relaxations and vibrations, in the DFT code, 2 runs (4 to 5 atoms): 32 to 500 s each on 4 vCPUs (AMD EPYC).", "single points in four functionals, with PBE0's charges and bond orders, in the DFT code, 2 runs (4 to 5 atoms): 24 to 69 s each on 4 vCPUs (AMD EPYC).", "PBE0 single points without and with spin–orbit coupling, in the DFT code, 3 runs (4 to 9 atoms): 11 to 28 s each on 4 vCPUs (AMD EPYC).", "CCSD(T) in a triple-zeta basis, and MP2 in a quadruple-zeta one, in the DFT code (9 atoms): 109 s on 16 vCPUs (AMD EPYC).", "CCSD(T) in a triple-zeta basis, and MP2 in a quadruple-zeta one, in the DFT code (4 atoms): 118 s on 8 vCPUs (AMD EPYC).", "CCSD(T) in a triple-zeta basis, and MP2 in a quadruple-zeta one, in the DFT code (5 atoms): 15 s on 4 vCPUs (AMD EPYC).", "PBE0-D3(BJ) single points of the two unrelaxed fragments, in the DFT code (4 atoms): 19 s on 4 vCPUs (AMD EPYC)."]}